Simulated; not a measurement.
{"property": "capture of carriers at a defect's level", "host": "wurtzite AlN", "formula": "AlN", "space_group": "P6_3mc", "defect": "Ge on a site of Al next to Li on a site of Al", "symbol": "Ge_Al–Li_Al", "level": "(0/-1)", "series": ["Capture at the levels of Ge_Al–Li_Al in wurtzite AlN", "Capture at the (0/-1) level of Ge_Al in wurtzite AlN, alone and with a neighbouring defect", "Capture at the (0/-1) level of Li_Al in wurtzite AlN, alone and with a neighbouring defect"], "method": "Every value is calculated by DFT, and not measured, in our plane-wave PAW DFT code. Each is under its method's name: the screened hybrid HSE06; DD-r²SCAN, which is r²SCAN with a share of 1/ε∞ = 0.236 of unscreened exact exchange; the middle-range hybrid HISS; or plain r²SCAN, whose gap is too narrow. The cell has 160 sites, on r²SCAN's lattice, with one mean-value k-point and smooth cutoffs centred on 480 eV (HSE06 and HISS) and 510 eV (DD-r²SCAN and r²SCAN). Each charge's start came from a search of many sites, shapes and spins in r²SCAN and HSE06, on an earlier build. HSE06 relaxed those starts. To find two states that a downhill path joins, one charge's structure is then given the other charge and relaxed. Each method relaxed both states at those spins, and followed each along the line through the minima, with closed shells kept unpolarised. Lower electronic states were searched for at both minima's structures, and not at the other points. The points take a looser SCF tolerance than the default, which moved a test's energy by under 0.2 meV. Where the carrier leaves its orbital on the defect, the difference of the two curves is extended as a straight line. Levels have Kumagai and Oba's correction (Phys. Rev. B 89, 195205), and count from that method's own band edges. The ions beyond the cell are added, as a second vibration that a point charge displaces, to the relaxation energies, Huang–Rhys factors, light, barriers and cross-sections. Cross-sections follow Alkauskas, Yan and Van de Walle (Phys. Rev. B 90, 075202), on each method's anharmonic curves. All take HSE06's electron–phonon coupling with the bands within 26 meV of the edge, uncorrected for the cell's charge, and a point charge's Sommerfeld factor at HSE06's harmonic mean mass. That analysis is by our own code. There is no spin–orbit coupling, dispersion term, vibrational entropy or narrowing of the gap by vibrations.", "lab_check": {"result": "This kind missed most of the marks that were set before it was compared with measurements. Only its levels passed. The figures are HSE06's, mostly for Si, Ge and GaN, and no gate oxide or silicon nitride was checked.", "levels": "Passed in HSE06 and DD-r²SCAN, and missed in the other two. 55 of 57 were found, and missed by 0.13 eV on average (10% of the gap), and by up to 0.67. DD-r²SCAN's missed by 0.13, HISS's by 0.18 and r²SCAN's by 0.28. Differences within a host missed by 0.14 eV, which is 90% of their mean size, though those over 0.2 eV had the right sign in 93% of pairs. The only three in oxides (Ga₂O₃ and ZnO) were all about 0.4 eV too shallow (34 to 71% of their depth). HSE06's gaps of GaN and AlN are 8% too narrow, and the other hybrids' 5 to 16% too wide. Oxides' gaps may be further off.", "relaxation_energies": "Missed. 20 were too large by 0.17 eV on average (53% of the measured mean), as an offset and not a factor, and the other hybrids' were larger still. In GaN about 0.07 eV of that comes from how the measured ones are defined. Changes within a host were good to 28%, and those over 0.1 eV had the right sign in 96% of pairs. Ten phonon energies were 37% too low, largely as they leave out the ions beyond the cell.", "light": "Missed. All 16 energies were too low, by 0.45 eV on average (17%; DD-r²SCAN's missed by 12% and HISS's by 11%) and by up to 1.3 in ZnO, though changes over 0.2 eV within a host all had the right sign. Ten widths in GaN were within 11% on average, but their order was unreliable.", "cross_sections": "Missed badly. 30 of 44 got a value. The 16 that release under three times their relaxation energy were off by a median factor of 10, and by up to 10⁵. The other 14 were off by a median factor of about 6,000, and by up to 10¹⁰ or more, nearly all too low, as were all 7 at attractive centres.", "barriers": "Missed. The cross-sections' own had a value for only 11, which missed by 0.02 eV on average, or as much as their size. Of the 16 classical barriers on the curves, 8 were under 0.1 eV, and the rest were 0.12 to 2.3 eV. So a high barrier or a small cross-section here doesn't show that the real capture is slow."}, "known_error": "A random sample, of 69 levels of 25 defects, was repeated in HSE06 in a cell about twice as large, at one k-point. In gaps over 2 eV the levels moved by 0.3% of the gap on average, the relaxation energies by 1.5% of their mean and the barriers by 5% of theirs. In narrower gaps those were 1.3%, 7% and 27%, the last mostly in a few cases. Cross-sections typically moved under twofold, but at worst by over 10⁵ (in Ge). By the later, fuller set of those repeats, about one in nine distances between the minima, and one in seven Huang–Rhys factors, moved by 10% or more. Searching 26 crossings in all coordinates changed their barriers by about 20% of their mean, and lowered 5 by over 0.1 eV. In a small cell, VASP's HSE06 repeated 172 sums of the two relaxation energies to 0.3% of their mean in the wider gaps, and to 0.5% in the narrower. In one more it ended in another electronic state, and was 55% higher. A barrier that rests on an extended curve is rough. Searching 61 defects again, with three times the random moves, found a lower state at 7 of their 183 stable charges (4%).", "definitions": "Q is the mass-weighted distance along the straight line from the higher charge's minimum (x = 0) to the lower's (x = 1). A charge's relaxation energy is its energy at the other's structure above its own minimum. Its phonon energy is from the cell's curvature along Q about that minimum, and its Huang–Rhys factor counts the phonons in its relaxation. A barrier on the curves is the least classical energy at which the two states meet, with the carrier at its band's edge. Tunnelling or a crossing off the line can make a real activation energy far lower, and a repulsive centre's field adds to it. Marcus's is (released − λ)²/4λ, for the mean relaxation energy λ, where the two are within twofold. A capture is inverted if it releases more than the final charge's relaxation energy. Light's energies are vertical ones, between the level and that band's edge. They're given where they lie in the gap and both charges keep the carrier on the defect, and don't show that it glows. A width is at half height, for a Gaussian. It takes one vibration along the line for all those in the cell, and so is narrower than they would give wherever soft and stiff ones both take part. A cross-section is for direct capture by many phonons alone, into one final structure, and is the coefficient over √(3kT/m), with the density-of-states mass. It leaves out capture through excited or hydrogen-like states, other vibrations, Auger capture and light, so a real one can be far larger. The carrier is taken to be in its band, though many oxides trap holes by themselves. A host's atom between the sites, with an empty site beside it, has sometimes just swung aside by about 1 Å, with its bonds whole. A small v is a vacancy.", "band_gap_eV": {"HSE06": 5.59, "DD-r²SCAN": 6.65, "HISS": 6.62, "r²SCAN": 4.91}, "level_above_valence_band_eV": {"HSE06": 1.34, "DD-r²SCAN": 1.89, "HISS": 1.82, "r²SCAN": 0.88}, "distance_between_the_minima_u½Å": {"HSE06": 1.15, "DD-r²SCAN": 1.19, "HISS": 1.22, "r²SCAN": 1.02}, "longest_move_of_an_atom_Å": {"HSE06": 0.22, "DD-r²SCAN": 0.23, "HISS": 0.24, "r²SCAN": 0.2}, "part_of_each_relaxation_energy_from_ions_beyond_the_cell_eV": 0.2, "states": [{"charge": 0, "net_spin_μB": 1, "structure_in_HSE06": "One Ge lies on a 4-fold site of Al, with 4 N at 1.82 to 1.89 Å. One Li lies on a 4-fold site of Al, with 4 N at 1.94 to 2.33 Å. Those two atoms are 2.90 Å apart.", "relaxation_energy_eV": {"HSE06": 0.75, "DD-r²SCAN": 0.87, "HISS": 0.95, "r²SCAN": 0.54}, "phonon_energy_meV": {"HSE06": 60, "DD-r²SCAN": 63, "HISS": 64, "r²SCAN": 57}, "Huang_Rhys_factor": {"HSE06": 11.0, "DD-r²SCAN": 12.0, "HISS": 13.0, "r²SCAN": 7.7}}, {"charge": -1, "net_spin_μB": 0, "structure_in_HSE06": "One Ge lies on a 4-fold site of Al, with 4 N at 1.81 to 1.89 Å. One Li lies on a 4-fold site of Al, with 4 N at 2.01 to 2.06 Å. Those two atoms are 3.07 Å apart.", "relaxation_energy_eV": {"HSE06": 0.9, "DD-r²SCAN": 0.97, "HISS": 1.03, "r²SCAN": 0.75}, "phonon_energy_meV": {"HSE06": 70, "DD-r²SCAN": 71, "HISS": 72, "r²SCAN": 70}, "Huang_Rhys_factor": {"HSE06": 12.0, "DD-r²SCAN": 13.0, "HISS": 13.0, "r²SCAN": 9.7}}], "electron_capture": {"reaction": "Ge_Al–Li_Al(0) + e⁻ → Ge_Al–Li_Al(-1)", "centre": "neutral", "energy_released_eV": {"HSE06": 4.25, "DD-r²SCAN": 4.76, "HISS": 4.8, "r²SCAN": 4.03}, "barrier_on_the_curves_eV": {"HSE06": "over 2.5", "DD-r²SCAN": "over 2.5", "HISS": "over 2.5", "r²SCAN": "over 2.5"}, "Marcus's_barrier_eV": {"HSE06": "over 2.5", "DD-r²SCAN": "over 2.5", "HISS": "over 2.5", "r²SCAN": "over 2.5"}, "emitted_light_eV": {"HSE06": 3.35, "DD-r²SCAN": 3.79, "HISS": 3.77, "r²SCAN": 3.28}, "its_width_at_0_K_eV": {"HSE06": 0.62, "DD-r²SCAN": 0.64, "HISS": 0.66, "r²SCAN": 0.59}, "absorbed_light_that_frees_the_carrier_eV": {"HSE06": 5.0, "DD-r²SCAN": 5.63, "HISS": 5.75, "r²SCAN": 4.57}, "doubts_on_the_cross_section": "In HSE06 the capture releases over three times its relaxation energy, where one vibration gives far too little, and other routes usually take over.", "direct_multiphonon_cross_section_at_300_K_cm²": {"HSE06": "under 1e-24", "DD-r²SCAN": "under 1e-24", "HISS": "under 1e-24", "r²SCAN": "under 1e-24"}, "in_HSE06": {"coupling_eV_per_u½Å": 0.0098, "coupling_taken_at": "Ge_Al–Li_Al(-1)", "Sommerfeld_factor_at_300_K": 1.0}}, "hole_capture": {"reaction": "Ge_Al–Li_Al(-1) + h⁺ → Ge_Al–Li_Al(0)", "centre": "attractive", "energy_released_eV": {"HSE06": 1.34, "DD-r²SCAN": 1.89, "HISS": 1.82, "r²SCAN": 0.88}, "barrier_rests_on_an_extended_curve_in": "HSE06, DD-r²SCAN, HISS and r²SCAN", "barrier_on_the_curves_eV": {"r²SCAN": 0.09}, "Marcus's_barrier_eV": {"HSE06": 0.08, "DD-r²SCAN": 0.25, "HISS": 0.17, "r²SCAN": 0.02}, "emitted_light_eV": {"HSE06": 0.6, "DD-r²SCAN": 1.02, "HISS": 0.87, "r²SCAN": 0.34}, "its_width_at_0_K_eV": {"DD-r²SCAN": 0.56, "HISS": 0.61}, "absorbed_light_that_frees_the_carrier_eV": {"HSE06": 2.24, "DD-r²SCAN": 2.86, "HISS": 2.84, "r²SCAN": 1.63}, "doubts_on_the_cross_section": "A value over 2.7e-14 cm² passes what s-wave scattering allows at 300 K, so it only shows that the capture is very fast.", "direct_multiphonon_cross_section_at_300_K_cm²": {"HSE06": 6.2e-14, "DD-r²SCAN": 2.9e-15, "HISS": 1.9e-14, "r²SCAN": 2.2e-13}, "its_range_among_the_hybrids_in_decades": 1.3, "in_HSE06": {"coupling_eV_per_u½Å": 0.12, "coupling_taken_at": "Ge_Al–Li_Al(0)", "Sommerfeld_factor_at_300_K": 16.0, "coefficient_at_300_K_cm³_per_s": 5.8e-07, "cross_section_cm²": {"150 K": 1.1e-13, "450 K": 5.3e-14}, "its_activation_energy_near_300_K_eV": -0.01}}, "agreement_between_methods": {"the_level_lies": {"in the gap's lower half": "HSE06, DD-r²SCAN, HISS and r²SCAN"}, "the_lower_barrier_on_the_curves_is": {"the hole's": "HSE06, DD-r²SCAN, HISS and r²SCAN"}, "the_electron's_capture_is": {"inverted": "HSE06, DD-r²SCAN, HISS and r²SCAN"}, "the_hole's_capture_is": {"inverted": "HSE06, DD-r²SCAN, HISS and r²SCAN"}, "range_of_λ_among_the_hybrids_as_percent_of_its_mean": 18}, "atoms_in_HSE06": {"orbital_that_takes_the_carrier": "By Löwdin's projections at x = 0.5 and one k-point, which can make like atoms differ, it has 63% on N7 (mostly p), and 3% on the half of the atoms that is furthest from the defect.", "bonds_and_near_distances_that_change_most_Å_from_0_to_-1": ["N7–Li1 2.332 → 2.034", "N1–Li1 1.987 → 2.064", "Al3–N7 1.888 → 1.816", "N6–Li1 1.943 → 2.013", "N5–Li1 1.941 → 2.010", "Al2–N7 1.889 → 1.820"], "columns": "atom | place at x = 0, in Å from the defect's middle | move to x = 1, in Å | moments at x = 0 and 1, in μB | Bader charges likewise", "nearest_atoms": ["Ge1 | -0.79 0.46 -1.13 | 0.01 -0.01 0.01 | 0.00 0.00 | 2.11 2.11", "Li1 | 0.79 -0.46 1.13 | 0.01 -0.01 0.22 | 0.02 0.00 | 0.87 0.87", "N1 | -0.89 0.52 0.69 | 0.00 0.00 -0.01 | 0.01 0.00 | -2.14 -2.13", "N2 | 0.75 -0.43 -1.75 | 0.00 0.00 -0.02 | 0.00 0.00 | -2.21 -2.21", "N3 | -2.32 -0.44 -1.77 | 0.00 0.00 0.00 | 0.00 0.00 | -2.23 -2.23", "N4 | -0.78 2.23 -1.77 | 0.00 0.00 0.00 | 0.00 0.00 | -2.23 -2.23", "N5 | 2.42 0.51 0.72 | 0.01 0.00 -0.02 | 0.03 0.00 | -2.42 -2.44", "N6 | 0.77 -2.35 0.72 | 0.00 -0.01 -0.02 | 0.03 0.00 | -2.42 -2.44", "N7 | 0.77 -0.45 3.46 | -0.01 0.00 -0.07 | 0.66 0.00 | -1.83 -2.44", "Al1 | 2.38 0.48 3.80 | -0.08 -0.04 0.00 | 0.02 0.00 | 2.48 2.48", "Al2 | 0.77 -2.31 3.80 | 0.00 0.09 0.00 | 0.02 0.00 | 2.48 2.48", "Al3 | -0.83 0.48 3.82 | 0.07 -0.04 -0.01 | 0.03 0.00 | 2.48 2.48", "N8 | -0.79 0.46 5.71 | -0.02 0.01 0.02 | 0.04 0.00 | -2.46 -2.49"]}, "curves_in_HSE06": {"columns": "x | Q in u½Å | the cell's energy in eV above its own minimum, of Ge_Al–Li_Al(0) | of Ge_Al–Li_Al(-1). Brackets mark a point that the curve leaves out, as one charge's electrons are changing their state there or before it, and a dash one that wasn't obtained.", "points": ["-2.18 | -2.50 | 2.592 | 6.028", "-1.58 | -1.82 | 1.392 | 4.143", "-1.03 | -1.18 | 0.595 | 2.653", "-0.49 | -0.57 | 0.140 | 1.500", "0.00 | 0.00 | 0.000 | 0.699", "0.25 | 0.29 | 0.036 | 0.401", "0.50 | 0.57 | 0.143 | 0.182", "0.75 | 0.86 | 0.318 | 0.047", "1.00 | 1.15 | 0.546 | 0.000", "1.44 | 1.65 | (0.812) | 0.153", "1.86 | 2.13 | – | 0.622", "2.26 | 2.59 | – | 1.429", "2.65 | 3.04 | – | 2.642"]}, "host_crystal": {"primitive_cell_Å": ["3.1071 0.0000 0.0000", "-1.5536 2.6908 0.0000", "0.0000 0.0000 4.9789"], "supercell_matrix": [[-4, 0, 0], [1, -2, 2], [2, 5, 0]], "nearest_image_Å": 12.4, "means_over_directions_in_r²SCAN": {"optical_permittivity": 4.24, "static_permittivity": 8.23, "mean_longitudinal_optical_phonon_meV": 113}, "masses_of_one_band_and_valley_in_HSE06": {"electron": {"density_of_states": 0.3, "harmonic_mean": 0.3}, "hole": {"density_of_states": 1.6, "harmonic_mean": 0.64}}}, "run_times": ["HSE06 relaxation and search for lower electronic states in our DFT code, 3 runs (160 atoms): 16 to 26 s each on one H100.", "HSE06 in our DFT code: both charges' relaxations, the points of both curves, and the searches for lower electronic states (160 atoms): 145 s on one H100.", "HSE06 relaxation of the perfect supercell, and band edges in the primitive cell, in our DFT code (160 atoms): 16 s on one H200.", "HSE06 electron–phonon couplings with the band edges in our DFT code (160 atoms): 80 s on one H100.", "DD-r²SCAN in our DFT code: both charges' relaxations, the points of both curves, and the searches for lower electronic states (160 atoms): 188 s on one H100.", "DD-r²SCAN relaxation of the perfect supercell, and band edges in the primitive cell, in our DFT code (160 atoms): 17 s on one H200.", "HISS in our DFT code: both charges' relaxations, the points of both curves, and the searches for lower electronic states (160 atoms): 168 s on one H100.", "HISS relaxation of the perfect supercell, and band edges in the primitive cell, in our DFT code (160 atoms): 34 s on one H200.", "r²SCAN in our DFT code: both charges' relaxations, the points of both curves, and the searches for lower electronic states (160 atoms): 407 s on 32 vCPUs (Intel Xeon 6975P-C).", "r²SCAN relaxation of the perfect supercell, and band edges in the primitive cell, in our DFT code (160 atoms): 12 s on one H200."]}